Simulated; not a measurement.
{"step": "SiCl3N(CH3)2* → SiCl2N(CH3)2* + Cl*", "face": "NiSi₂(111)", "about": "Part of a network of reactions for the thermal atomic layer deposition of NiSi2 on itself. The slab was cut from the crystal at rev-vdW-DF2's lattice (a = 5.437 Å), and is 10.9 Å thick, with its lowest 50% of atoms held and Si outermost. In rev-vdW-DF2 it had the lowest surface energy of 18 endings of 9 low-index faces that aren't polar, each in its smallest cell, at chemical potentials midway between those of the film's equilibria with its two neighbouring solids. In rev-vdW-DF2's tests of this slab with Cl, CO and an adatom, a finer k-mesh than the energies' moved an energy of adsorption by up to 0.02 eV (2.5%), a wider cell (where the site was the same) by 0.009 eV (1.1%), and more held layers by 0.01 eV (1.2%), where the percentages are of those energies' mean size.", "method": "Plane-wave PAW DFT in our DFT code. rev-vdW-DF2 made the structures and vibrations, from starts that learned potentials proposed, and r²SCAN+rVV10, optB88-vdW and RPBE are single points on those structures. optB88-vdW is close kin to rev-vdW-DF2, so their agreement shows little, and RPBE has no dispersion, so it binds large fragments too weakly. A star marks what is adsorbed. Each fragment is alone in its cell on a clean face, where a film that grows is crowded and rough. Energies are electronic, with no zero-point energy unless they say so. The slab is Ni36Si72, with its lowest 54 atoms held, in a cell of 1.15 nm² by 30 Å, with a dipole correction. Its k-mesh is 2×2 shifted for structures and 3×3 shifted for energies, which are extrapolated from a Gaussian smearing of 0.2 eV. Each energy had a search for lower electronic states. rev-vdW-DF2's also tested for a magnet, and the other methods have spin only where it found one. Wavenumbers are with the slab held still, so by the reduced mass the stretch of a bond to one of its atoms is too low, by up to about half where that atom is much the lighter. Reactants and products are each at their lowest found, and apart, from runs that aren't among those timed here. For a metal complex that any cycle doses, a whole silane, H2, O2, O3 and N2O, that is only among the forms in which it lands from the gas. Free molecules and solids were relaxed in rev-vdW-DF2 too, in cells and meshes of their own, and each method has one cutoff for them and the slab. Atoms count as bonded within 1.22 times the sum of their covalent radii plus 0.1 Å, and hollows of different stacking aren't told apart.", "search": "The learned potential PET-MAD began 18 scans and 40 guesses with the bonds half made, and refined the lowest, which it also tried at 24 other places. Another learned potential climbed from 32 copies of the lowest tops. DFT tried 1 of the lowest paths, and a lower one may exist. Moves between sites and conformers are taken to be faster than the step. One calculator jumped between all these structures, which is the likely cause of any warning on its trajectory's energy.", "known_errors": ["Against 15 barriers of small molecules on Ru, Rh, Ir and NiAl, derived from measurements (three are those of functionals that match molecular beams, one of them RPBE), the mean absolute error was 0.41 eV (46% of the mean size) in rev-vdW-DF2, 0.50 (55%) in r²SCAN+rVV10, 0.35 (39%) in optB88-vdW and 0.16 (18%) in RPBE. On average rev-vdW-DF2 put the 7 from the gas 0.56 eV (77%) too low, the 5 splittings on the surface 0.29 eV (31%) too low and the 3 recombinations 0.28 eV (22%) too high. In rev-vdW-DF2, 29 differences between them of over 0.2 eV (0.87 on average) were 58% off, and 86% had the right sign. So rev-vdW-DF2 missed our pass mark (0.2 eV and 25%, with differences under 50% off and 85% right in sign). RPBE met it. Trends between faces are barely tested. No measured case had a halogen, a precursor or a large ligand, or was on Mo or a silicide.", "A random 162 steps were searched again on PET-MAD alone, about three times as hard and from another seed. In rev-vdW-DF2 its top was over 0.1 eV lower (about 14% of a typical barrier) in 24, and that much higher in 11. Only 10 of the lower ones were converged saddles that lead to the products, and those were at most 0.5 eV lower.", "As a test of the program alone, VASP made r²SCAN+rVV10 single points on the same structures for 1099 steps of smaller fragments without spin. Its barriers differed from our DFT code's by a mean 0.004 eV (0.6% of their mean size), and by at most 0.03."], "outcome": "The top is a saddle that was converged on DFT's forces, with a negative curvature along its mode. DFT relaxations from its two sides gave the structures before and after it. Those could stop at 0.05 eV/Å, so either may be a shelf and no true minimum.", "top_above_the_reactants_eV": {"rev-vdW-DF2": 0.78, "r²SCAN+rVV10": 0.84, "optB88-vdW": 0.84, "RPBE": 1.27, "range": "0.49 eV, 53% of their mean size (0.06 eV without RPBE)"}, "top_above_the_free_molecule_eV": {"rev-vdW-DF2": 0.17, "r²SCAN+rVV10": 0.21, "optB88-vdW": 0.09, "RPBE": 1.61, "range": "1.52 eV, 292% of their mean size (0.12 eV without RPBE)", "signs": "agree"}, "reaction_energy_eV": {"rev-vdW-DF2": -0.82, "r²SCAN+rVV10": -0.94, "optB88-vdW": -0.82, "RPBE": -0.69, "range": "0.25 eV, 31% of their mean size (0.12 eV without RPBE)", "signs": "agree"}, "rates": {"about": "By transition-state theory, at kT/h over the highest in free energy of the top and the two sides, with no tunnelling, diffusion or count of equivalent paths. Where two fragments meet, a constant is per site, and is to be multiplied by both coverages. The adsorbate's atoms vibrate harmonically on a rigid slab, with imaginary modes and those under 50 cm⁻¹ raised to that, which understates the entropy of what is loosely bound.", "°C": [200, 300, 400], "forward": {"rev-vdW-DF2_zero_point_change_to_the_top_eV": -0.01, "rev-vdW-DF2_prefactor_over_the_top_at_300_°C_per_s": "1.8e+11", "log10_rate_constant_per_s": {"rev-vdW-DF2": [3.0, 4.5, 5.5], "r²SCAN+rVV10": [2.4, 3.9, 5.0], "optB88-vdW": [2.4, 3.9, 5.0], "RPBE": [-2.3, 0.1, 1.8], "range": [5.3, 4.4, 3.7], "range_without_RPBE": [0.6, 0.6, 0.5]}}, "backward": {"rev-vdW-DF2_zero_point_change_to_the_top_eV": 0.01, "rev-vdW-DF2_prefactor_over_the_top_at_300_°C_per_s": "1.4e+11", "log10_rate_constant_per_s": {"rev-vdW-DF2": [-6.0, -3.0, -0.9], "r²SCAN+rVV10": [-7.9, -4.6, -2.3], "optB88-vdW": [-6.7, -3.6, -1.4], "RPBE": [-9.9, -6.2, -3.7], "range": [3.9, 3.2, 2.8], "range_without_RPBE": [1.9, 1.6, 1.4]}}, "from_the_gas": {"about": "Of an ideal gas that is trapped at every collision, and then either leaves or takes this step, on 15 sites a nm².", "collisions_per_site_and_s_at_10_Pa": [6000.0, 5500.0, 5100.0], "log10_chance_per_collision": {"rev-vdW-DF2": [-8.6, -8.1, -7.7], "r²SCAN+rVV10": [-9.0, -8.5, -8.0], "optB88-vdW": [-7.8, -7.4, -7.1], "RPBE": [-24.0, -20.8, -18.6], "range": [16.2, 13.4, 11.5], "range_without_RPBE": [1.2, 1.1, 0.9]}}}, "in_rev-vdW-DF2": {"apart": {"SiCl3N(CH3)2*": "no bond to the slab", "SiCl2N(CH3)2*": "Si to 1 Si", "Cl*": "Cl to 1 Si"}, "along_the_path": {"before": {"eV_against_the_top_on_the_structures_mesh": -0.78, "parting_Si10–Cl13_Å": 2.04, "bonded": "no bond to the slab"}, "top": {"eV_against_the_top_on_the_structures_mesh": 0.0, "parting_Si10–Cl13_Å": 2.09, "bonded": "N to 1 Si"}, "after": {"eV_against_the_top_on_the_structures_mesh": -1.43, "parting_Si10–Cl13_Å": 4.19, "bonded": "N to 1 Si; Si to 1 Si; Cl to 1 Si"}}, "at_the_top": {"bonds_to_the_slab_Å": {"N5–Si(s)": [2.05]}, "own_bonds_Å": {"C1–N5": 1.5, "N5–C6": 1.5, "N5–Si10": 1.92, "Si10–Cl11": 2.14, "Si10–Cl12": 2.1, "Si10–Cl13": 2.09}, "bader_charge_e": -0.34, "bader_charges_e": {"C1": 0.25, "N5": -1.45, "C6": 0.23, "Si10": 2.53, "Cl11": -0.72, "Cl12": -0.72, "Cl13": -0.72}, "work_function_eV": {"clean": 4.74, "with_it": 4.69}, "largest_move_of_a_slab_atom_Å": 0.16, "wavenumbers_cm-1": "98i 39 49 62 81 99 121 131 210 218 224 248 266 283 286 306 395 405 484 514 544 828 963 1069 1085 1142 1190 1379 1405 1414 1429 1436 1451 2938 2939 3018 3022 3035 3061", "structure_Å": "C1 0.00 0.00 2.72; H2 -0.12 -0.04 3.81; H3 -0.56 0.86 2.31; H4 1.06 0.11 2.46; N5 -0.55 -1.25 2.10; C6 -1.98 -1.40 2.54; H7 -2.51 -0.47 2.29; H8 -2.02 -1.57 3.62; H9 -2.45 -2.24 2.01; Si10 0.41 -2.79 2.71; Cl11 0.12 -2.44 4.80; Cl12 -0.67 -4.59 2.75; Cl13 2.47 -2.43 2.81; Si(s) -0.64 -0.86 0.08"}}, "notes": ["SiCl3N(CH3)2* is taken as it lands from the gas, with no full bond from its Si to the slab. A form with one may be much lower, and may be the one in which it lands on another face.", "In RPBE the reactant lies above the free molecule at this structure, so that method's rates here mean little."], "run_times": ["a search for a fragment's poses with the learned potential PET-MAD (121 atoms): 1,035 s on 16 vCPUs (Intel Xeon).", "a search for a step's saddles with the learned potential PET-MAD (121 atoms): 2,780 s on 16 vCPUs (AMD EPYC).", "rev-vdW-DF2 search for a saddle and its ends in our DFT code, with the learned potential PET-MAD choosing the steps (121 atoms): 551 s on 16 vCPUs (AMD EPYC).", "rev-vdW-DF2 relaxation of a slab in our DFT code (108 atoms): 33 s on 16 vCPUs (AMD EPYC).", "rev-vdW-DF2 single point on a slab in our DFT code, with a search for lower electronic states, 3 runs (108 to 121 atoms): 26 to 1,204 s each on 16 vCPUs (AMD EPYC, Intel Xeon).", "r²SCAN+rVV10 single point on a slab in our DFT code, with a search for lower electronic states, 2 runs (108 to 121 atoms): 154 to 651 s each on 16 vCPUs (AMD EPYC, Intel Xeon).", "optB88-vdW single point on a slab in our DFT code, with a search for lower electronic states, 2 runs (108 to 121 atoms): 47 to 59 s each on 16 vCPUs (AMD EPYC).", "RPBE single point on a slab in our DFT code, with a search for lower electronic states, 2 runs (108 to 121 atoms): 34 to 77 s each on 16 vCPUs (AMD EPYC).", "searches for saddles and their ends with a learned potential, and not DFT (121 atoms): 17 s on one shared H100.", "rev-vdW-DF2 force constants of an adsorbate by finite differences in our DFT code, 3 runs (121 atoms): 525 to 2,085 s each on 16 vCPUs (AMD EPYC, Intel Xeon)."]}